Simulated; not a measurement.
{"formula": "Ca2Zn6Ga", "space_group": "P-3m1", "property": "plasma frequency and Fermi velocity", "method": {"name": "r²SCAN", "program": "The DFT code and BoltzTraP2 26.3.1", "known_error": "In our tests on 28 metals, its plasma frequencies missed the measured ones by 13% in the median and were mostly too high, most of all in the magnets Fe and FeSn, at 1.7 and 2.6 times the measured."}, "notes": ["BoltzTraP2 interpolated the bands from 1112 irreducible k-points. The sums over the Fermi surface are at 300 K, without spin–orbit coupling. The plasma frequency is Drude's, unscreened. All electrons are taken to have one mean free path λ, which isn't calculated. Correlations that make electrons heavier are left out."], "values": {"plasma_frequency_eV": 5.19, "rms_fermi_velocity_1e5_m_per_s": 7.46, "resistivity_times_mean_free_path_1e-16_ohm_m2": 14.7, "lowest_plasma_frequency_eV": 5.01, "highest_plasma_frequency_eV": 5.53, "resistivity_times_mean_free_path_along_best_axis_1e-16_ohm_m2": 13.2, "resistivity_times_mean_free_path_along_worst_axis_1e-16_ohm_m2": 15.6}, "structure": {"cell": {"a": 5.606, "c": 6.048}, "sites": [["Ca", "2d", "1/3", "2/3", 0.1348], ["Zn", "6i", 0.1762, 0.8238, 0.6563], ["Ga", "1a", 0, 0, 0]], "relaxed_in": "r²SCAN", "starting_structure": "a calculated one from the Alexandria database"}, "ground_state": {"method": "r²SCAN", "program": "dft", "energy_above_hull_meV_per_atom": 63, "magnetic_order": "none"}, "notes_on_the_results": {"notes": ["The plasma frequency is 5.01 eV in the ab plane and 5.53 along c, with a root mean square of 5.19. On their own k-mesh, these sums have 0.34 states per eV and atom at the Fermi level.", "The resistivity times λ is 15.6 × 10⁻¹⁶ Ω m² in the ab plane and 13.2 along c, with a harmonic mean of 14.7."]}, "run_times": {"this_property": ["r²SCAN single point with band energies (9 atoms, 336 k-points, bands at 62 k-points): 20 s on 4 vCPUs (Intel Xeon).", "r²SCAN single point with band energies, 6 runs (9 atoms, 336 k-points): from 13 s (bands at 394 k-points) to 22 s (bands at 1,112 k-points) on 16 vCPUs (AMD EPYC), summing to 95 s.", "BoltzTraP2, band interpolation and Boltzmann transport, 4 runs (9 atoms, 7 bands): from 10 s (62 irreducible k-points) to 17 s (1,112 irreducible k-points) on 4 vCPUs (AMD EPYC), summing to 54 s.", "Together these used 30 vCPU-minutes."]}}